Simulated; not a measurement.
{"formula": "Mg3In2Se6", "space_group": "R3", "property": "effective masses", "method": {"name": "r²SCAN+rVV10 without spin–orbit coupling or phonons, as the bare bands' conductivity masses, averaged over each edge's carriers at 300 K", "program": "The DFT code and BoltzTraP2 26.3.1", "known_error": "In our tests against HSE06 with spin–orbit coupling, r²SCAN's mean masses were 8% off for the electrons of 12 semiconductors and 13% off for the holes of nine, which were mostly too light."}, "notes": ["A carrier's mass is the harmonic mean over directions.", "The distance to the next band is the least at one k-point, among the states within 0.1 eV of the edge.", "Spin–orbit coupling on its heavy atoms can change the masses markedly.", "The remaining notes are on the crystal's structure and ground state.", "The gap in r²SCAN+rVV10 is typically 20 to 30% too narrow, by our tests."], "structure": {"cell": {"a": 7.226, "c": 20.198}, "sites": [["Mg", "9b", 0.0021, 0.3171, 0], ["In", "3a", 0, 0, 0.1636], ["In", "3a", 0, 0, 0.4993], ["Se", "3a", 0, 0, 0.2941], ["Se", "3a", 0, 0, 0.6287], ["Se", "3a", 0, 0, 0.9525], ["Se", "9b", 0.0223, 0.3542, 0.4614]], "relaxed_in": "r²SCAN+rVV10", "starting_structure": "a calculated one, made by putting other elements into a structure from the Materials Project or the Crystallography Open Database and relaxing it with the learned potential PET-OMat"}, "values": {"electron_mass_mₑ": 0.21, "electron_masses_by_direction_mₑ": {"in the ab plane": 0.2, "along c": 0.25}, "electron_density_of_states_mass_mₑ": 0.2, "effective_density_of_conduction_states_at_300_K_per_cm3": 2.3e+18, "conduction_bottom_at": "Γ", "distance_to_the_next_conduction_band_eV": 1.79, "hole_mass_mₑ": 1.2, "hole_masses_by_direction_mₑ": {"in the ab plane": 4.5, "along c": 0.48}, "hole_density_of_states_mass_mₑ": 2.1, "effective_density_of_valence_states_at_300_K_per_cm3": 7.4e+19, "valence_top_at": "Γ", "distance_to_the_next_valence_band_eV": 0.29}, "ground_state": {"method": "r²SCAN+rVV10", "program": "dft", "energy_above_hull_meV_per_atom": 39, "magnetic_order": "none"}, "run_times": {"this_property": ["r²SCAN+rVV10 single point with band energies, 6 runs (11 atoms, 50 k-points): from 13 s (bands at 36 k-points) to 34 s (bands at 320 k-points) on 16 vCPUs (AMD EPYC), summing to 2.4 min.", "BoltzTraP2, band interpolation and Boltzmann transport (11 atoms, 4 bands, 552 irreducible k-points): 20 s on 4 vCPUs (AMD EPYC).", "Together these used 39 vCPU-minutes."]}}